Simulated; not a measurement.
{"formula": "Na2Tl2Se3", "space_group": "C2/m", "property": "relaxed structure and formation energy", "method": {"name": "r²SCAN+rVV10", "program": "our DFT code"}, "notes": ["A learned potential took the relaxation's first steps, and DFT finished it. No distortion of lower symmetry was looked for, except any that an order of spins or orbitals brings, so the crystal may be unstable against one.", "The values with spin–orbit coupling rest on a further run, with no atom moved. All the others leave it out. In our tests on six compounds, our DFT code and VASP differed by 0.01 eV per atom on average in the coupling's effect on the formation energy.", "The hull is built from a list of measured and predicted phases of these elements, in the same method. Most of those were relaxed by a learned potential and then loosely by DFT, which in a few left the potential's cell as it was.", "Without spin–orbit coupling, which lowers free atoms of Tl, Pb, Bi and Po, the cohesive energy is too high.", "A label such as Se1 counts that element's sites, in the structure's order.", "The formation energy is relative to bcc Na, hcp Tl and trigonal Se.", "Without spin–orbit coupling, a narrow gap in r²SCAN+rVV10 of a compound of Sb, Te, Hg or Tl can be too wide as well as too narrow."], "caution": "Some of these results are doubtful; see the notes after them.", "values": {"formation_energy_eV_per_atom": -0.696, "energy_above_hull_meV_per_atom": 72, "cohesive_energy_eV_per_atom": 2.85, "band_gap_eV": 0.55, "gap_is_direct": false, "least_direct_gap_eV": 0.74, "density_g_per_cm3": 5.39, "volume_Å3_per_atom": 30.44, "magnetic_order": "none", "formation_energy_with_spin_orbit_eV_per_atom": -0.677, "band_gap_with_spin_orbit_eV": 0.54, "least_direct_gap_with_spin_orbit_eV": 0.73, "dimensions_of_bonding": 3, "is_polar": false, "nearest_neighbours_Å": {"Tl–Se": 2.76, "Na–Se": 2.96}, "neighbours": {"Na": "5 Se (2 at 2.96, 2 at 2.98 and 1 at 3.08 Å) [NaSe₅ square pyramid]", "Tl": "4 Se (1 at 2.76, 1 at 2.82 and 2 at 2.92 Å) [TlSe₄, with angles of 92, 95, 105 and 152°]", "Se1": "2 Tl at 2.76 Å and 4 Na at 2.96 Å", "Se2": "3 Tl (1 at 2.82 and 2 at 2.92 Å) and 3 Na (2 at 2.98 and 1 at 3.08 Å)"}, "shortest_distances_of_other_pairs_Å": {"Na–Tl": 3.75, "Tl–Tl": 3.88}, "lowest_mixture_of_other_formulas": [{"formula": "Na7Tl3Se8", "space_group": "P-1", "share_of_atoms": 0.735, "formation_energy_eV_per_atom": -0.897, "structure_is_by_analogy": true}, {"formula": "Tl5Se3", "space_group": "P4/n", "share_of_atoms": 0.245, "formation_energy_eV_per_atom": -0.415, "structure_is_from": "the Materials Project"}, {"formula": "TlSe", "space_group": "I4/mcm", "share_of_atoms": 0.02, "formation_energy_eV_per_atom": -0.371, "structure_is_from": "the Materials Project"}], "energy_above_that_mixture_meV_per_atom": 72}, "structure": {"cell": {"a": 14.38, "b": 4.198, "c": 7.338, "beta": 105.79}, "sites": [["Na", "4i", 0.3791, 0, 0.1065], ["Tl", "4i", 0.1495, 0, 0.3296], ["Se", "2a", 0, 0, 0], ["Se", "4i", 0.2199, 0, 0.7273]], "relaxed_in": "r²SCAN+rVV10", "before_relaxation": {"source": "a calculated one from the Alexandria database", "space_group": "C2/m", "cell": {"a": 14.758, "b": 4.306, "c": 7.421, "beta": 106.33}, "sites": [["Na", "4i", 0.3803, 0, 0.1053], ["Tl", "4i", 0.1548, 0, 0.3224], ["Se", "2a", 0, 0, 0], ["Se", "4i", 0.2162, 0, 0.7244]]}}, "notes_on_the_results": {"notes": ["With a gap as narrow as this crystal's, r²SCAN+rVV10 can put the wrong valley lowest, as it does in Ge.", "Through its 5 Se, Na shares edges with 5 Na and 3 Tl, and corners with 2 Na (Na–Se–Na 180°) and 7 Tl. Through its 4 Se, Tl shares edges with 3 Na and 2 Tl, and corners with 7 Na and 3 Tl (Tl–Se–Tl 92 to 180°).", "Another structure of this formula, one built by analogy with a form of Na₂Ga₂Se₃, in space group C2/m too but with its atoms arranged differently, lies 23 meV per atom below the crystal. That structure has a formation energy of −0.719 eV per atom and 28.0 Å³ per atom, and is listed with 14 atoms in its primitive cell. On its own mesh of k-points, that structure's gap is 0.5 eV in r²SCAN+rVV10 (a full calculation, which looks between those k-points, may find it up to 1 eV narrower, or closed).", "The relaxed crystal is itself among the listed phases, one from Alexandria.", "No moments survive from a start with parallel spins.", "The band gap is indirect, from a point near k = (1, 0.21, 0) to a point near k = (0.67, 0, −0.38). The least direct gap lies at a point near k = (0.43, 0, 0.14). Here k is in the reciprocal axes of the conventional cell."], "on_the_method": {"known_error": "On compounds with a large volume per atom in our tests, it missed measured formation enthalpies by 0.06 eV per atom and volumes by 1.7% on average. Its competing phases and elements may have used any of our builds. Put on one zero, their energies agreed within 0.13 meV per atom in nine of ten, but about one magnetic run in fifty ended in another state."}}, "run_times": {"relaxation_and_ground_state": ["The learned potential PET-MAD, first guess at the structure, which DFT may not use (7 atoms): 10 s on 4 vCPUs (Intel Xeon).", "Our DFT code, r²SCAN+rVV10 single point, 3 runs (7 atoms): from 9 s (72 k-points) to 31 s (200 k-points) on 4 vCPUs (Intel Xeon), summing to 56 s.", "Our DFT code, r²SCAN+rVV10 relaxation (7 atoms, 96 k-points, 5 steps): 8 s on 16 vCPUs (Intel Xeon).", "Our DFT code, r²SCAN+rVV10 single point with band energies (7 atoms, 120 k-points, bands at 181 k-points): 8 s on 16 vCPUs (Intel Xeon).", "Our DFT code, r²SCAN+rVV10 single point with band energies, 2 runs (7 atoms, 120 k-points): 16 s (bands at 35 k-points) and 18 s (bands at 59 k-points) on 4 vCPUs (Intel Xeon).", "Our DFT code, r²SCAN+rVV10+SOC single point with band energies (7 atoms, 72 k-points, bands at 14 k-points): 20 s on 16 vCPUs (Intel Xeon).", "Together these used 16 vCPU-minutes."]}}